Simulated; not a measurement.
{"formula": "C14H13ClN2PdS", "space_group": "P-1", "property": "relaxed structure and formation energy", "method": {"name": "r²SCAN+rVV10", "program": "dft", "known_error": "On molecular and organic crystals with hydrogen in our tests, none with a Hubbard U, it put 14 formation energies 0.1 eV per atom below their measured enthalpies, and made volumes 5% too small, on average. Its competing phases and elements may have used any of our builds. Put on one zero, their energies agreed within 0.13 meV per atom in nine of ten, but about one magnetic run in fifty ended in another state."}, "notes": ["The hull is built from a list of measured and predicted phases of these elements, in the same method. Most of those were relaxed by a learned potential and then loosely by DFT, which in a few left the potential's cell as it was.", "In our tests the cohesive energies of 22 transition metals missed by 0.4 eV per atom on average, and a compound carries its elements' errors in proportion.", "The formation energy leaves out zero-point energy, which matters with so much hydrogen.", "The cohesive energy is relative to free atoms, and not to free molecules.", "An organic compound can lie far above the hull and still keep, since its bonds change only over high barriers.", "The groups are judged by their atoms' distances, and leave out bonds to metals.", "A label such as N1 counts that element's sites, in the structure's order.", "Our list of phases has no other structure of this formula, so none was compared."], "caution": "Some of these results are doubtful; see the notes after them.", "values": {"formation_energy_eV_per_atom": -0.009, "energy_above_hull_meV_per_atom": 259, "cohesive_energy_eV_per_atom": 4.91, "band_gap_eV": 1.62, "gap_is_direct": false, "least_direct_gap_eV": 1.63, "density_g_per_cm3": 1.94, "volume_Å3_per_atom": 10.26, "magnetic_order": "none", "covalent_groups_of_non_metals_per_formula_unit": {"C14H13N2S": 1}, "dimensions_of_bonding": 0, "is_polar": false, "nearest_neighbours_Å": {"H–C": 1.08, "N–N": 1.28, "N–C": 1.37, "C–C": 1.38, "C–S": 1.78, "Pd–C": 1.98, "Pd–Cl": 2.32}, "neighbours": {"N1": "1 N at 1.28 Å and 1 C at 1.37 Å (N–N–C 112°)", "N2": "1 N at 1.28 Å, 1 C at 1.40 Å (N–N–C 119°) and 1 Pd at 1.98 Å", "H1, H2, H3, H4, H5, H6, H7, H8, H9, H10, H11, H12 and H13": "1 C at 1.08 to 1.10 Å", "Pd": "1 C at 1.98 Å, 1 N at 1.98 Å (C–Pd–N 79°), 1 Cl at 2.32 Å and 1 S at 2.37 Å [PdCNClS square, angles 79 to 99°]", "C1": "3 H (2 at 1.09 and 1 at 1.10 Å) and 1 C at 1.50 Å", "C2, C4, C5, C9, C11, C13 and C14": "1 H at 1.08 Å and 2 C at 1.38 to 1.41 Å (C–C–C 119 to 121°)", "C3": "3 C (1 at 1.40, 1 at 1.41 and 1 at 1.50 Å)", "C6 and C10": "1 N at 1.37 to 1.40 Å and 2 C at 1.40 to 1.42 Å", "C7": "2 C at 1.38 and 1.42 Å (118° apart) and 1 Pd at 1.98 Å", "C8": "3 H at 1.09 Å and 1 S at 1.81 Å", "C12": "2 C at 1.39 and 1.40 Å (120° apart) and 1 S at 1.78 Å", "S": "2 C at 1.78 and 1.81 Å (102° apart) and 1 Pd at 2.37 Å", "Cl": "1 Pd at 2.32 Å"}, "lowest_mixture_of_other_formulas": [{"formula": "C", "share_of_atoms": 0.391}, {"formula": "CH4", "space_group": "I-43m", "share_of_atoms": 0.234, "formation_energy_eV_per_atom": -0.258, "structure_is_from": "the Materials Project"}, {"formula": "NH4Cl", "space_group": "P-43m", "share_of_atoms": 0.188, "formation_energy_eV_per_atom": -0.706, "structure_is_from": "the Materials Project"}, {"formula": "NH3", "space_group": "P2_13", "share_of_atoms": 0.125, "formation_energy_eV_per_atom": -0.365, "structure_is_from": "the Materials Project"}, {"formula": "PdS", "space_group": "P4_2/m", "share_of_atoms": 0.062, "formation_energy_eV_per_atom": -0.469, "structure_is_from": "the Materials Project"}], "energy_above_that_mixture_meV_per_atom": 259}, "structure": {"cell": {"a": 7.122, "b": 8.714, "c": 11.142, "alpha": 104.97, "beta": 94.36, "gamma": 98.05}, "sites": [["N", "2i", 0.2215, 0.0818, 0.0221], ["N", "2i", 0.2614, 0.9399, 0.9858], ["H", "2i", 0.0525, 0.1588, 0.5651], ["H", "2i", 0.1144, 0.4359, 0.3768], ["H", "2i", 0.0631, 0.4679, 0.8667], ["H", "2i", 0.0966, 0.3653, 0.5704], ["H", "2i", 0.1485, 0.3618, 0.151], ["H", "2i", 0.2236, 0.9699, 0.3972], ["H", "2i", 0.2888, 0.2615, 0.5911], ["H", "2i", 0.2129, 0.3727, 0.9513], ["H", "2i", 0.2458, 0.3678, 0.7942], ["H", "2i", 0.2408, 0.0875, 0.8024], ["H", "2i", 0.2962, 0.9693, 0.5832], ["H", "2i", 0.3742, 0.6948, 0.5177], ["H", "2i", 0.4175, 0.5426, 0.6762], ["Pd", "2i", 0.2889, 0.8113, 0.1071], ["C", "2i", 0.1483, 0.2512, 0.539], ["C", "2i", 0.142, 0.3166, 0.3314], ["C", "2i", 0.1627, 0.2069, 0.4015], ["C", "2i", 0.1588, 0.2752, 0.2046], ["C", "2i", 0.2028, 0.0538, 0.3424], ["C", "2i", 0.1975, 0.1222, 0.1467], ["C", "2i", 0.2203, 0.0087, 0.2164], ["C", "2i", 0.2055, 0.4392, 0.881], ["C", "2i", 0.2777, 0.9682, 0.773], ["C", "2i", 0.2931, 0.8799, 0.8607], ["C", "2i", 0.306, 0.9001, 0.6506], ["C", "2i", 0.3424, 0.7255, 0.8248], ["C", "2i", 0.3512, 0.7456, 0.614], ["C", "2i", 0.3724, 0.6594, 0.7016], ["S", "2i", 0.383, 0.62, 0.9389], ["Cl", "2i", 0.3317, 0.6842, 0.2635]], "relaxed_in": "r²SCAN+rVV10", "before_relaxation": {"source": "a measured one from the Crystallography Open Database", "space_group": "P-1", "cell": {"a": 7.398, "b": 8.812, "c": 11.091, "alpha": 105.26, "beta": 93.73, "gamma": 97.35}, "sites": [["N", "2i", 0.223, 0.0798, 0.014], ["N", "2i", 0.2649, 0.9407, 0.9804], ["H", "2i", 0.0005, 0.2163, 0.5445], ["H", "2i", 0.0947, 0.4159, 0.3594], ["H", "2i", 0.0997, 0.4799, 0.8814], ["H", "2i", 0.1377, 0.3732, 0.5613], ["H", "2i", 0.1386, 0.346, 0.1482], ["H", "2i", 0.197, 0.9891, 0.3833], ["H", "2i", 0.2109, 0.2188, 0.5753], ["H", "2i", 0.2313, 0.38, 0.9327], ["H", "2i", 0.2383, 0.3959, 0.7955], ["H", "2i", 0.2569, 0.063, 0.7867], ["H", "2i", 0.3229, 0.952, 0.5855], ["H", "2i", 0.3961, 0.6974, 0.5287], ["H", "2i", 0.4352, 0.5623, 0.6756], ["Pd", "2i", 0.2847, 0.8164, 0.1036], ["C", "2i", 0.121, 0.2593, 0.531], ["C", "2i", 0.1245, 0.316, 0.322], ["C", "2i", 0.143, 0.2114, 0.3925], ["C", "2i", 0.1498, 0.274, 0.1954], ["C", "2i", 0.1855, 0.0598, 0.3351], ["C", "2i", 0.1923, 0.1222, 0.1387], ["C", "2i", 0.2107, 0.0129, 0.2095], ["C", "2i", 0.2199, 0.4497, 0.8801], ["C", "2i", 0.2908, 0.962, 0.7652], ["C", "2i", 0.3028, 0.8785, 0.8545], ["C", "2i", 0.3291, 0.8952, 0.645], ["C", "2i", 0.3571, 0.7276, 0.8214], ["C", "2i", 0.377, 0.7433, 0.6116], ["C", "2i", 0.3964, 0.6613, 0.6978], ["S", "2i", 0.3888, 0.6244, 0.9371], ["Cl", "2i", 0.3109, 0.6898, 0.2584]]}}, "measured": ["Measured at 298 K: a = 7.398 Å, b = 8.812 Å, c = 11.091 Å, α = 105.26°, β = 93.73° and γ = 97.35° (Singh et al., Crystal Growth & Design, 2011; COD 4500233). The relaxed volume is 4.5% smaller. In the measured cell, the relaxed fractional coordinates put every atom but H within 0.25 Å of its measured place, and every H within 0.75 Å. A measured place of H is often rough, above all where it was found with X-rays, which hardly see H and put it too near the atom that it is bonded to."], "notes_on_the_results": {"notes": ["DFT reaches this structure both by itself and after a learned potential has taken the relaxation's first steps. No distortion of lower symmetry was looked for, except any that an order of spins or orbitals brings, so the crystal may be unstable against one.", "The strongest bonds, judged by their lengths, form separate PdC₁₄N₂H₁₃SCl groups, and the shortest contact between those is H–H at 2.10 Å. Between atoms other than H it is N–N at 3.22 Å.", "The formation energy is relative to N₂ molecules, H₂ molecules, fcc Pd (ferromagnetic in r²SCAN+rVV10, unlike the real metal; the moments lower that metal by about 10 meV per Pd atom), graphite, orthorhombic S₈ and Cl₂ molecules.", "No moments survive from a start with parallel spins.", "The band gap is indirect, from the zone-boundary point k = (0, 0, 0.5) to the zone-boundary point k = (0, 0.5, 0). The least direct gap lies at Γ. Here k is in the reciprocal axes of the conventional cell.", "In our tests on crystals of molecules, so narrow a gap in r²SCAN+rVV10 was typically 25 to 40% narrower than HSE06's."]}, "run_times": {"relaxation_and_ground_state": ["The learned potential PET-MAD, first guess at the structure, which DFT may not use (64 atoms): 27 s on 4 vCPUs (Intel Xeon).", "r²SCAN+rVV10 single point, 2 runs (64 atoms, 18 k-points, spin-polarised): 16 to 23 s each on 16 vCPUs (AMD EPYC).", "r²SCAN+rVV10 relaxation, 4 runs (64 atoms): from 11 s (18 k-points, 2 steps) to 59 s (72 k-points, 2 steps) on 16 vCPUs, summing to 2.7 min.", "r²SCAN+rVV10 single point with band energies, 2 runs (64 atoms, 18 k-points): 18 s (bands at 37 k-points) and 33 s (bands at 81 k-points) on 16 vCPUs (AMD EPYC).", "Together these used 69 vCPU-minutes."]}}